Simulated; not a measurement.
{"formula": "ScPdGa", "space_group": "P6_3/mmc", "property": "Bader charges", "method": {"name": "r²SCAN, with Bader's analysis of the density", "program": "our DFT code", "known_error": "In our tests on over 100 crystals, our DFT code's and VASP's mean charges of an element differed by 0.01 e in the median, and by about 0.3 e at most, in perchlorates, where our DFT code's match a calculation with all the electrons."}, "notes": ["A Bader charge is not an oxidation state: in a salt it's usually smaller, and in an alloy it also counts how the atoms share the space.", "Our own script averages the atoms' charges, and gives any maximum of the density on a bond between two like atoms of a non-metal or metalloid to those atoms.", "Electrons between the atoms, as in an electride, count as an atom's unless the density has a maximum there."], "caution": "The crystal's structure or ground state is in some doubt; see the notes after the results.", "structure": {"cell": {"a": 4.4, "c": 6.117}, "sites": [["Sc", "2a", 0, 0, 0], ["Pd", "2c", "1/3", "2/3", 0.25], ["Ga", "2d", "1/3", "2/3", 0.75]], "relaxed_in": "r²SCAN", "starting_structure": "a calculated one from the Open Quantum Materials Database"}, "values": {"mean_charges_e": {"Sc": 1.58, "Pd": -1.32, "Ga": -0.26}, "mean_basin_volumes_Å3": {"Sc": 11.1, "Pd": 22.8, "Ga": 17.4}}, "ground_state": {"method": "r²SCAN", "program": "our DFT code", "energy_above_hull_meV_per_atom": 7, "magnetic_order": "none"}, "notes_on_the_results": {"notes": ["The remaining notes are on the crystal's structure and ground state.", "The crystal lies 7 meV per atom above another structure of this formula, one from the Materials Project in space group Pnma."]}, "run_times": {"this_property": ["Our DFT code, r²SCAN single point with Bader charges (6 atoms, 968 k-points): 13 s on 4 vCPUs (AMD EPYC)."]}}